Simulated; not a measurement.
{"formula": "MgGeN2", "space_group": "Cm", "property": "point defect", "of": {"defect": "interstitial N"}, "method": {"name": "HSE06 supercell at one k-point, with the atoms held where r²SCAN left them after a search in PBEsol, and corrected for its size", "program": "VASP 6.6.1, with our DFT code for the band gap and the permittivities, and pydefect 0.10.1 for the correction", "known_error": "This sort of defect wasn't checked systematically, but donors' levels deeper than 0.1 eV were 0.3 eV from measured ones on average, and anion vacancies' 0.5 eV; it binds localised holes less deeply than our study in r²SCAN, by up to 2 eV in the widest gaps."}, "notes": ["Charges from +3 to −3 were calculated, in a supercell of 80 atoms whose images lie 10.5 Å apart. There, at one mean-value k-point, away from Γ, VASP relaxed 25 defect structures with PBEsol, and then, with r²SCAN, the best at each charge that the defect held. A relaxation stops, often at its first step in the second functional, once it is predicted to gain under 4 meV more in the first or 8 meV in the second, and that gain is counted. One that runs out of steps may have up to 50 meV left. The size correction (after Kumagai and Oba) uses a static permittivity of 7.8 to 10.1 by axis.", "Each charge's spin was chosen at a k-point that splits degenerate levels, and in PBEsol unless another came close there, so a higher one may be the true one. Only its likeliest places were calculated, so a lower one may have been missed. Only the nearest neighbours are listed, so longer bonds may be left out.", "The remaining notes are on the crystal's structure and ground state.", "The gap in r²SCAN is typically 20 to 30% too narrow, by our tests."], "caution": "Some of these results are doubtful; see the notes after them.", "structure": {"cell": {"a": 10.547, "b": 3.149, "c": 5.738, "beta": 98.56}, "sites": [["Mg", "2a", 0, 0, 0], ["Mg", "2a", 0.2491, 0, 0.7536], ["Ge", "2a", 0.4955, 0, 0.5144], ["Ge", "2a", 0.7463, 0, 0.2661], ["N", "2a", 0.2004, 0, 0.0944], ["N", "2a", 0.4428, 0, 0.7956], ["N", "2a", 0.6728, 0, 0.5405], ["N", "2a", 0.9296, 0, 0.3325]], "relaxed_in": "r²SCAN", "starting_structure": "a calculated one from the Alexandria database"}, "values": {"host_band_gap_eV": 2.76, "stable_charges": [2, 1, 0, -1], "transition_levels": [{"charges": "+2/+1", "above_valence_band_eV": 0.08, "below_conduction_band_eV": 2.68}, {"charges": "+1/0", "above_valence_band_eV": 0.93, "below_conduction_band_eV": 1.83}, {"charges": "0/-1", "above_valence_band_eV": 1.91, "below_conduction_band_eV": 0.85}]}, "ground_state": {"method": "r²SCAN", "program": "our DFT code", "energy_above_hull_meV_per_atom": 99, "magnetic_order": "none"}, "notes_on_the_results": {"notes": ["VASP then ran HSE06 on five of the defect's structures and on the perfect cell, with the atoms held. Those are the states that were stable in r²SCAN or might become so, and the hybrid hasn't tested any other charge. The valence-band top is the perfect cell's highest level, moved by r²SCAN's step from its k-point to the true top, and the gap of 2.8 eV is HSE06's by our DFT code.", "As the Fermi level rises through the gap, the defect's charge goes from +2 to +1, then 0, then −1. (+2/+1) lies 0.08 eV above the valence-band top and 2.68 eV below the conduction-band bottom. (+1/0) lies 0.93 eV above the valence-band top and 1.83 eV below the conduction-band bottom. (0/−1) lies 1.91 eV above the valence-band top and 0.85 eV below the conduction-band bottom.", "Counting from the valence-band top, the study from r²SCAN's energies, in the same gap, has (+2/+1) at 0.27 eV; (+1/0) unsettled at 0.89 eV; (0/−1) at 1.94 eV. That study's energy at a charge of 0 isn't plain r²SCAN's, whose self-interaction tends to spread a carrier. The trapped hole's energy is taken from its orbital, as calculated in the same structure without that carrier.", "At a charge of −1, it has 1 N at 1.47 Å and 1 Ge at 1.78 Å, and one N atom has moved 0.8 Å away from it. At a charge of 0, with one unpaired electron and 85% of the atoms' spin on two N, it has 1 N at 1.36 Å, and one N atom has moved 0.8 Å away from it. At a charge of +1, with two unpaired electrons and 83% of the atoms' spin on two N, it has 1 N at 1.29 Å. At a charge of +2, with one unpaired electron and 76% of the atoms' spin on two N, it has 1 N at 1.20 Å.", "At a charge of +1, HSE06 leaves a force of 1.9 eV/Å, net of any in the perfect cell, on an atom, so that state might gain up to some tenths of an eV by relaxing. With self-interaction taken out, the study in r²SCAN traps a hole 1.94 eV from the valence-band top, at a charge of 0. Methods can differ by half an eV or more on such a carrier, even on one structure.", "That near the valence-band top, and at so high a charge, (+2/+1) may not lie in the gap at all, given the error of the correction for the cell's size.", "In the study in r²SCAN, the last hole at a charge of +2 is bound hardly more deeply, if at all, than one that traps itself in the perfect crystal, which gains 0.17 eV with its self-interaction avoided. So it may belong or pass to the host, and that charge may not be stable. HSE06 often makes so wide a gap too narrow, by a few tenths of an eV or, in the widest, by over 2 eV, so levels may lie further from one edge or both than is given, and one just inside the true gap may be missed.", "The remaining notes are on the crystal's structure and ground state.", "The crystal lies 99 meV per atom above another structure of this formula, one from the Materials Project in space group Pna2_1."]}, "run_times": {"this_property": ["Our DFT code, r²SCAN single point (8 atoms, 96 k-points): 9 s on 4 vCPUs (Intel Xeon).", "Our DFT code, HSE06 single point with band energies (8 atoms, 96 k-points, bands at 2 k-points): 14 min on 16 vCPUs (Intel Xeon).", "Our DFT code, r²SCAN single point with band energies (8 atoms, 225 k-points, bands at 4 k-points): 12 s on 4 vCPUs (Intel Xeon).", "Our DFT code, r²SCAN DFPT Γ-point phonons, permittivity and Born charges with their ground state (8 atoms, 160 k-points, further k-points of its own for the field's response): 42 s on 16 vCPUs (Intel Xeon).", "pydefect, finite-size charge corrections, 37 runs: 1 to 3 s each on 4 vCPUs (AMD EPYC), summing to 77 s.", "Its runs, timed or not, include those on the perfect crystal, and the semilocal search for the defect's structures."]}}